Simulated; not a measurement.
{"step": "Rh(acac)3* → Rh(CH3C(O)CHC(CH2)O)(acac)2* + H*", "covered_by": "B*, 20 in the cell, or 11.2 a nm²", "abbreviations": {"acac": "acetylacetonate, C5H7O2"}, "face": "Rh(211)", "about": "Part of a network of reactions for the thermal atomic layer deposition of Rh on itself. The slab was cut from the crystal at rev-vdW-DF2's lattice (a = 3.811 Å), and is 8.4 Å thick, with its lowest 50% of atoms held. It has (111) terraces three atoms wide, between (100) steps. In rev-vdW-DF2's tests of this slab with Cl, CO and an adatom, a finer k-mesh than the energies' moved an energy of adsorption by up to 0.02 eV (1.3%), a wider cell (where the site was the same) by 0.006 eV (0.4%), and more held layers by 0.03 eV (1.7%), where the percentages are of those energies' mean size. The clean slab has no moment in rev-vdW-DF2, but r²SCAN+rVV10 has a magnetic state that is 2 meV an atom lower, which isn't used.", "method": "Plane-wave PAW DFT in our DFT code. rev-vdW-DF2 made the structures and vibrations, from starts that learned potentials proposed, and r²SCAN+rVV10, optB88-vdW and RPBE are single points on those structures. optB88-vdW is close kin to rev-vdW-DF2, so their agreement shows little. RPBE has no dispersion, so it binds large fragments too weakly, to the slab and to each other. A star marks what is adsorbed. Energies are electronic, with no zero-point energy unless they say so. PET-MAD ran with D3 dispersion. The slab is Rh120, with its lowest 60 atoms held, in a cell of 1.78 nm² by 30 Å, with a dipole correction. Its k-mesh is 2×2 shifted for structures and 2×2 shifted for energies, which are extrapolated from a Gaussian smearing of 0.2 eV. Each energy had a search for lower electronic states. rev-vdW-DF2's also tested for a magnet, and the other methods have spin only where it found one. In a bond or a structure the slab's atoms are marked (s) and the layer's (l), and z is from the slab's highest atom under the layer alone. Atoms count as bonded within 1.22 times the sum of their covalent radii plus 0.1 Å, and hollows of different stacking aren't told apart. Wavenumbers are with the slab held still, so by the reduced mass the stretch of a bond to one of its atoms is too low, by up to about half where that atom is much the lighter. The layer is held still too, so the stretch of a heavy atom's bond to one of its light atoms can be several times too low. The layer serves as the surface. Its atoms stay near their places in the lowest arrangement found in which all touch the slab, and none of the slab's moves by over about 1.8 Å. Each energy is taken against that layer alone. Whatever the equation names is added to the whole layer. Whether such a layer would form, or last at a process's temperature, isn't tested here. Each reactant and product is at its lowest found, in a cell of its own with the whole layer. But Rh(acac)3* was sought by landing the free molecule, so a lower form may lie behind a barrier. A path may pass through such a form, and the values still count from the given one.", "the_layer_alone_in_rev-vdW-DF2": {"copies_by_their_bonds": {"B to 5 Rh": 11, "B to 6 Rh": 6, "B to 7 Rh": 2, "B to 3 Rh": 1}, "contacts_of_bonding_length_between_copies": {"B–B": 2}, "copies_under_a_slab_atom": 9, "it_rebuilds_the_face": "It moves atoms of the slab by up to about 1.6 Å."}, "search": "The learned potential PET-MAD began 18 scans and 40 guesses with the bonds half made, and refined the lowest. Another search began from a low pose of Rh(acac)3* that DFT had relaxed. DFT tried only the lowest few paths, and a lower one may exist. Moves between sites are taken to be faster than the step.", "known_errors": ["Against 15 barriers of small molecules on Ru, Rh, Ir and NiAl, derived from measurements (three are those of functionals that match molecular beams, one of them RPBE), the mean absolute error was 0.41 eV (46% of the mean size) in rev-vdW-DF2, 0.50 (55%) in r²SCAN+rVV10, 0.35 (39%) in optB88-vdW and 0.16 (18%) in RPBE. On average rev-vdW-DF2 put the 7 from the gas 0.56 eV (77%) too low, the 5 splittings on the surface 0.29 eV (31%) too low and the 3 recombinations 0.28 eV (22%) too high. In rev-vdW-DF2, 29 differences between them of over 0.2 eV (0.87 on average) were 58% off, and 86% had the right sign. So rev-vdW-DF2 missed our pass mark (0.2 eV and 25%, with differences under 50% off and 85% right in sign). RPBE met it. Trends between faces are barely tested. No measured case had a halogen, a precursor or a large ligand, or was on Mo or a silicide.", "In all 26 whole reactions that were checked against tabulated enthalpies (of metal halides, carbonyls and RuO₄), all four methods put the way from the gaseous precursor to the film too far uphill, by a mean 1.6 to 1.9 eV a molecule (47% to 57% of the mean size). Their spread doesn't show this error, and how it's shared among the steps is unknown.", "That check is of clean faces. Among spectators only two values were checked, water's binding among O on Ru and CO's barrier to burning among O on Rh (with 0.44 of a layer, against the measured 0.5), and the mean absolute error was 0.18 eV (20% of the mean size) in rev-vdW-DF2, 0.33 (37%) in r²SCAN+rVV10, 0.18 (21%) in optB88-vdW and 0.27 (30%) in RPBE. These are too few for a pass.", "A lower arrangement may exist. A fragment that is no step's reactant has seldom had such a start.", "Of 161 random states and tops on covered faces, a search twice as long from another seed found one lower by over 0.1 eV for 29 (18%), by 1.12 eV at most, and only a higher one for 25. It found one for 1 of the 2 that had none.", "In 14 random cases with no spin in the narrower cells, VASP's r²SCAN+rVV10 gave the saddles' heights over their two ends within 0.008 eV of this program's on average (1.0% of their mean size), and 0.04 eV at worst."], "outcome": "The top is a saddle that was converged on DFT's forces, with a negative curvature along its mode. DFT relaxations from its two sides gave the structures before and after it. Those could stop at 0.05 eV/Å, so either may be a shelf and no true minimum.", "top_above_the_reactants_eV": {"covered": {"rev-vdW-DF2": 0.8, "r²SCAN+rVV10": 0.83, "optB88-vdW": 0.83, "RPBE": 0.95, "range": "0.15 eV, 18% of their mean size (0.03 eV without RPBE)"}, "clean": {"rev-vdW-DF2": 0.41, "r²SCAN+rVV10": 0.23, "optB88-vdW": 0.62, "RPBE": 1.32}}, "top_above_the_free_molecule_eV": {"covered": {"rev-vdW-DF2": -1.84, "r²SCAN+rVV10": -2.31, "optB88-vdW": -1.89, "RPBE": 1.64, "range": "3.95 eV, 206% of their mean size (0.47 eV without RPBE)", "signs": "differ, but only by RPBE's"}, "clean": {"rev-vdW-DF2": -2.41, "r²SCAN+rVV10": -3.26, "optB88-vdW": -2.36, "RPBE": 1.34}}, "rise_of_the_top_from_the_clean_face_eV": {"rev-vdW-DF2": 0.57, "r²SCAN+rVV10": 0.95, "optB88-vdW": 0.47, "RPBE": 0.3, "range": "0.65 eV, 114% of their mean size (0.48 eV without RPBE)", "signs": "agree"}, "rates": {"about": "By transition-state theory, at kT/h over the highest in free energy of the top and the two sides, with no tunnelling, diffusion or count of equivalent paths. Where two fragments meet, a constant is per site, and is to be multiplied by both coverages. The adsorbate's atoms vibrate harmonically on a rigid slab, with imaginary modes and those under 50 cm⁻¹ raised to that, which understates the entropy of what is loosely bound. They leave out the layer's own vibrations and the entropy of its arrangements. The products apart have no energy here, so no rise to them is counted.", "°C": [200, 300, 400], "forward": {"rev-vdW-DF2_zero_point_change_to_the_top_eV": -0.16, "rev-vdW-DF2_prefactor_over_the_top_at_300_°C_per_s": "1.8e+12", "log10_rate_constant_per_s": {"rev-vdW-DF2": [5.5, 6.7, 7.6], "r²SCAN+rVV10": [5.1, 6.4, 7.3], "optB88-vdW": [5.1, 6.4, 7.3], "RPBE": [3.9, 5.4, 6.4], "range": [1.6, 1.3, 1.2], "range_without_RPBE": [0.4, 0.3, 0.3]}}, "from_the_gas": {"about": "Of an ideal gas that is trapped at every collision, and then either leaves or takes this step, on 15 sites a nm².", "collisions_per_site_and_s_at_10_Pa": [4000.0, 3700.0, 3400.0], "log10_chance_per_collision": {"rev-vdW-DF2": [0.0, 0.0, 0.0], "r²SCAN+rVV10": [0.0, 0.0, 0.0], "optB88-vdW": [0.0, 0.0, 0.0], "RPBE": [-25.7, -22.9, -20.9], "range": [25.7, 22.9, 20.9], "range_without_RPBE": [0.0, 0.0, 0.0]}}}, "in_rev-vdW-DF2": {"apart": {"Rh(acac)3*": "C to 1 Rh (×4); O to 1 B; O to 1 Rh"}, "along_the_path": {"before": {"eV_against_the_top_on_the_structures_mesh": -0.73, "parting_C30–H31_Å": 1.1, "bonded": "C to 1 Rh (×4); O to 1 B; O to 1 Rh"}, "top": {"eV_against_the_top_on_the_structures_mesh": 0.0, "parting_C30–H31_Å": 1.79, "bonded": "C to 1 Rh (×3); O to 1 B; H to 1 Rh; O to 1 Rh"}, "after": {"eV_against_the_top_on_the_structures_mesh": -0.56, "parting_C30–H31_Å": 2.86, "bonded": "C to 1 Rh (×4); O to 1 B; H to 3 Rh; O to 1 Rh"}}, "at_the_top": {"bonds_to_the_slab_Å": {"C6–Rh(s)": [2.15], "O7–B(l)": [1.43], "C8–Rh(s)": [2.19], "H31–Rh(s)": [1.66], "O35–Rh(s)": [2.2], "C36–Rh(s)": [2.33]}, "own_bonds_Å": {"C2–C6": 1.51, "Rh1–O7": 2.08, "C6–O7": 1.49, "C6–C8": 1.49, "C8–C10": 1.45, "C10–C11": 1.51, "Rh1–O15": 2.02, "C10–O15": 1.27, "C16–C20": 1.51, "Rh1–O21": 2.0, "C20–O21": 1.28, "C20–C22": 1.4, "C22–C24": 1.4, "C24–C25": 1.51, "Rh1–O29": 1.99, "C24–O29": 1.28, "C30–C34": 1.38, "Rh1–O35": 2.04, "C34–O35": 1.35, "C34–C36": 1.47, "C36–C38": 1.43, "C38–C39": 1.51, "Rh1–O43": 2.01, "C38–O43": 1.28}, "bader_charge_e": -0.85, "bader_charges_e": {"Rh1": 1.39, "C2": 0.03, "C6": 0.29, "O7": -1.23, "C8": -0.12, "C10": 0.78, "C11": 0.01, "O15": -1.05, "C16": 0.02, "C20": 0.74, "O21": -1.05, "C22": -0.05, "C24": 0.74, "C25": 0.03, "O29": -1.03, "C30": -0.07, "C34": 0.57, "O35": -1.03, "C36": -0.1, "C38": 0.75, "C39": 0.01, "O43": -1.05}, "work_function_eV": {"the_layer_alone": 5.22, "with_it": 3.94}, "wavenumbers_cm-1": "289i 30 44 48 58 68 74 76 87 89 99 104 127 160 170 175 189 200 203 212 228 235 236 242 249 261 266 270 286 306 315 334 341 375 386 425 432 440 457 462 465 486 532 542 554 557 603 608 632 649 654 666 676 689 701 724 772 784 798 801 845 891 897 928 942 947 950 972 989 991 996 1001 1004 1014 1018 1018 1020 1043 1148 1161 1171 1191 1246 1258 1259 1335 1336 1338 1347 1349 1349 1360 1383 1389 1395 1401 1407 1410 1414 1420 1422 1423 1428 1449 1456 1481 1512 1540 1541 2839 2874 2903 2930 2958 2959 2972 2974 3002 3002 3013 3016 3018 3022 3044 3055 3056 3057 3114 3155", "structure_Å": "Rh1 0.00 0.00 2.95; C2 -3.29 0.84 1.25; H3 -3.25 0.89 2.35; H4 -3.98 1.60 0.88; H5 -3.67 -0.15 0.96; C6 -1.91 1.08 0.68; O7 -1.02 -0.02 1.14; C8 -1.33 2.42 0.98; H9 -2.09 3.20 0.80; C10 -0.52 2.79 2.12; C11 -0.36 4.26 2.44; H12 0.70 4.52 2.51; H13 -0.81 4.45 3.43; H14 -0.85 4.90 1.69; O15 0.04 2.02 2.97; C16 -3.33 -0.27 5.59; H17 -3.93 0.54 5.15; H18 -3.41 -0.23 6.68; H19 -3.75 -1.22 5.23; C20 -1.90 -0.15 5.12; O21 -1.79 -0.05 3.85; C22 -0.86 -0.18 6.05; H23 -1.14 -0.26 7.10; C24 0.52 -0.10 5.78; C25 1.51 -0.10 6.91; H26 1.02 -0.26 7.88; H27 2.26 -0.89 6.74; H28 2.04 0.86 6.93; O29 1.06 -0.01 4.62; C30 3.96 -0.84 2.22; H31 4.55 -0.55 0.56; H32 4.60 -1.71 2.33; H33 4.36 0.13 2.53; C34 2.60 -0.99 2.08; O35 1.83 0.12 2.07; C36 2.00 -2.29 1.77; H37 2.75 -3.09 1.71; C38 0.77 -2.74 2.34; C39 0.47 -4.21 2.41; H40 1.16 -4.80 1.78; H41 -0.56 -4.42 2.10; H42 0.57 -4.54 3.46; O43 -0.10 -2.01 2.94; Rh(s) -1.80 1.02 -1.46; B(l) -0.32 -0.52 0.01; Rh(s) 0.06 2.77 -0.69; Rh(s) 4.79 -0.39 -1.08; Rh(s) 1.59 0.56 -0.07; Rh(s) 1.23 -2.20 -0.43"}}, "notes": ["Rh(acac)3* is taken as it lands from the gas, with no full bond from its Rh to the slab. A form with one may be much lower, and may be the one in which it lands on another face.", "In RPBE the reactant lies above the free molecule at this structure, so barriers and rates from that state mean little there."], "notes_on_the_results": {"doubts": ["Rh(acac)3* moves an atom of the slab or the layer by 0.98 Å, so it doesn't simply lie on the face as that was cut."]}, "run_times": ["a search for a fragment's layers with the learned potential PET-MAD (162 atoms): 10,032 s on 16 vCPUs (AMD EPYC).", "anneals by molecular dynamics, and relaxations with a learned potential, and not DFT (140 atoms): 76 s on one shared H100.", "relaxations with a learned potential, and not DFT (140 atoms): 1 s on one shared H100.", "rev-vdW-DF2 relaxation of a slab in our DFT code, 4 runs (140 atoms): 194 to 329 s each on 16 vCPUs (AMD EPYC).", "rev-vdW-DF2 single point on a slab in our DFT code, with a search for lower electronic states, 4 runs (140 to 183 atoms): 125 to 1,308 s each on 16 vCPUs (AMD EPYC, Intel Xeon).", "a search for a fragment's poses with the learned potential PET-MAD (183 atoms): 3,098 s on 16 vCPUs (Intel Xeon).", "a search for a step's saddles with the learned potential PET-MAD, 2 runs (183 atoms): 1,471 to 2,614 s each on 16 vCPUs (AMD EPYC).", "rev-vdW-DF2 search for a saddle and its ends in our DFT code, with the learned potential PET-MAD choosing the steps, 2 runs (183 atoms): 3,781 to 7,443 s each on 16 vCPUs (AMD EPYC, Intel Xeon).", "r²SCAN+rVV10 single point on a slab in our DFT code, with a search for lower electronic states, 2 runs (140 to 183 atoms): 520 to 711 s each on 16 vCPUs (Intel Xeon).", "optB88-vdW single point on a slab in our DFT code, with a search for lower electronic states, 2 runs (140 to 183 atoms): 140 to 428 s each on 16 vCPUs (AMD EPYC, Intel Xeon).", "RPBE single point on a slab in our DFT code, with a search for lower electronic states, 2 runs (140 to 183 atoms): 120 to 318 s each on 16 vCPUs (Intel Xeon).", "rev-vdW-DF2 force constants of an adsorbate by finite differences in our DFT code, 8 runs (183 atoms): 2,748 to 6,770 s each on 16 vCPUs (Intel Xeon)."]}